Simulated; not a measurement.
{"formula": "LaAgOTe", "space_group": "P4/nmm", "property": "spin–orbit splittings at the band edges", "method": {"name": "r²SCAN with spin–orbit coupling", "program": "dft", "known_error": "In our tests on 11 semiconductors with no atom heavier than tellurium, r²SCAN's split-off energies were typically 5% under the measured ones (in Carrier and Wei, arXiv:cond-mat/0403409), while its gaps are usually too narrow, and its spin splittings have had only one test against measurement (Sakano et al., arXiv:1205.3005)."}, "notes": ["The bands, and so the gap, were made self-consistent with spin–orbit coupling, with no atom moved.", "The crystal has an inversion, which with time reversal keeps every level twofold, so no band's spins are split.", "Coordinates of k are in the reciprocal axes of the conventional cell.", "The remaining notes are on the crystal's structure and ground state.", "r²SCAN puts Cu's and Ag's filled d levels too high, so such a compound's gap is typically 0.6 to 1.1 eV too narrow, and can close.", "With spin–orbit coupling a gap in r²SCAN is usually too narrow, so it needn't be nearer the real one than the gap without."], "structure": {"origin_choice": 2, "cell": {"a": 4.236, "c": 9.983}, "sites": [["Ag", "2a", 0.75, 0.25, 0], ["La", "2c", 0.25, 0.25, 0.3838], ["O", "2b", 0.75, 0.25, 0.5], ["Te", "2c", 0.25, 0.25, 0.802]], "relaxed_in": "r²SCAN", "starting_structure": "a calculated one, made by putting other elements into a structure from the Materials Project or the Crystallography Open Database and relaxing it with the learned potential PET-OMat"}, "values": {"r²SCAN_gap_without_the_coupling_eV": 2.02, "r²SCAN_gap_with_the_coupling_eV": 1.79, "valence_top_at": "Γ", "conduction_bottom_at": "near k = (0.42, 0.35, 0)", "valence_spin_splitting_meV": 0, "valence_spin_splitting_coefficient_α_eV_Å": 0, "conduction_spin_splitting_meV": 0, "conduction_spin_splitting_coefficient_α_eV_Å": 0}, "ground_state": {"method": "r²SCAN", "program": "dft", "energy_above_hull_meV_per_atom": 0, "magnetic_order": "none"}, "notes_on_the_results": {"notes": ["Without the coupling, the valence edge at Γ has three levels within 1.04 eV. With it, the second pair of levels there lies 374 meV lower than the first, and the third 1.37 eV lower. The closest fit to one threefold level has a split-off energy of 659 meV. That doesn't count as a value, since levels so far apart may be unrelated, and fit by chance.", "Without the coupling, the conduction edge isn't a threefold level that lies clear of the other bands, so it gets no split-off energy."]}, "run_times": {"this_property": ["r²SCAN+SOC single point with band energies (8 atoms, 64 k-points, with a search for the band edges over many further k-points): 12 s on 16 vCPUs (AMD EPYC)."]}}